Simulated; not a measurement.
{"formula": "HfZr2Ni2Pt2As4", "space_group": "Pm", "property": "band gap", "method": {"name": "HSE06, without phonons or spin–orbit coupling, but for the values that name the coupling", "program": "dft", "known_error": "In our tests HSE06 closed several narrow gaps, of up to 0.3 eV, and an optical one of 0.75 eV. A zero can also be false where the real crystal has a lower symmetry."}, "structure": {"cell": {"a": 6.555, "b": 3.877, "c": 7.427, "beta": 90.03}, "sites": [["Hf", "1a", 0, 0, 0], ["Zr", "1b", 0.0676, 0.5, 0.6265], ["Zr", "1b", 0.5521, 0.5, 0.4977], ["Ni", "1a", 0.9178, 0, 0.3626], ["Ni", "1b", 0.1565, 0.5, 0.2568], ["Pt", "1a", 0.3551, 0, 0.7522], ["Pt", "1b", 0.6995, 0.5, 0.8898], ["As", "1a", 0.2797, 0, 0.4005], ["As", "1a", 0.7782, 0, 0.6644], ["As", "1b", 0.3059, 0.5, 0.9671], ["As", "1b", 0.787, 0.5, 0.2112]], "relaxed_in": "r²SCAN", "starting_structure": "a calculated one from the Open Quantum Materials Database"}, "values": {"band_gap_eV": 0.0, "band_gap_with_spin_orbit_eV": 0.0}, "ground_state": {"method": "r²SCAN", "program": "dft", "energy_above_hull_meV_per_atom": 90, "band_gap_eV": 0.0, "band_gap_with_spin_orbit_eV": 0.0, "magnetic_order": "none"}, "notes_on_the_results": {"notes": ["The valence and conduction bands overlap, by at least 0.17 eV.", "When HSE06 is made self-consistent with spin–orbit coupling, any gap is still under 0.05 eV."]}, "run_times": {"this_property": ["HSE06 single point with band energies (11 atoms, 105 k-points, bands at 17 k-points): 53 s on 16 vCPUs (AMD EPYC).", "HSE06+SOC single point with band energies (11 atoms, 105 k-points, bands at 4 k-points): 5.6 min on 32 vCPUs (AMD EPYC).", "Together these used 3.2 vCPU-hours."]}}